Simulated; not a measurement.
{"formula": "La3CBr5", "space_group": "P-1", "property": "Bader charges", "method": {"name": "r²SCAN+rVV10, with Bader's analysis of the density", "program": "our DFT code", "known_error": "In our tests on over 100 crystals, our DFT code's and VASP's mean charges of an element differed by 0.01 e in the median, and by about 0.3 e at most, in perchlorates, where our DFT code's match a calculation with all the electrons."}, "notes": ["Sites are numbered by element in the order of the structure's list, and are given only where an element's atoms differ by 0.05 e or more.", "A Bader charge is not an oxidation state: in a salt it's usually smaller, and in an alloy it also counts how the atoms share the space.", "Our own script averages the atoms' charges, and gives any maximum of the density on a bond between two like atoms of a non-metal or metalloid to those atoms."], "caution": "The crystal's structure or ground state is in some doubt; see the notes after the results.", "values": {"mean_charges_e": {"La": 1.7, "C": -1.43, "Br": -0.73}, "charges_of_unlike_sites_e": {"La1": 1.64, "La2": 1.64, "La3": 1.81}, "mean_basin_volumes_Å3": {"La": 23.0, "C": 15.7, "Br": 39.5}}, "structure": {"cell": {"a": 7.726, "b": 9.174, "c": 9.218, "alpha": 108.88, "beta": 98.2, "gamma": 106.72}, "sites": [["La", "2i", 0.0243, 0.2109, 0.414], ["La", "2i", 0.1139, 0.5422, 0.2643], ["La", "2i", 0.4, 0.6629, 0.7101], ["C", "2i", 0.0928, 0.536, 0.5479], ["Br", "2i", 0.098, 0.8756, 0.3191], ["Br", "2i", 0.1659, 0.2191, 0.1286], ["Br", "2i", 0.2629, 0.5832, 0.9718], ["Br", "2i", 0.3635, 0.9873, 0.7898], ["Br", "2i", 0.4531, 0.3185, 0.5858]], "relaxed_in": "r²SCAN+rVV10", "starting_structure": "a guess, made by putting other elements into another crystal's structure, and relaxing or resizing it with learned potentials"}, "ground_state": {"method": "r²SCAN+rVV10", "program": "our DFT code", "energy_above_hull_meV_per_atom": 13, "magnetic_order": "none"}, "notes_on_the_results": {"notes": ["The remaining notes are on the crystal's structure and ground state.", "The crystal lies 13 meV per atom above another structure of this formula, one from the Materials Project in space group C2/c.", "In r²SCAN+rVV10, a gap as narrow as this crystal's is often half the real one, or less."]}, "run_times": {"this_property": ["Our DFT code, r²SCAN+rVV10 single point with Bader charges (18 atoms, 80 k-points): 35 s on 16 vCPUs (Intel Xeon)."]}}